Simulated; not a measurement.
{"formula": "Nb3Fe7CoAl", "space_group": "P3m1", "property": "Bader charges", "method": {"name": "r²SCAN, with Bader's analysis of the density", "program": "our DFT code", "known_error": "In our tests on over 100 crystals, our DFT code's and VASP's mean charges of an element differed by 0.01 e in the median, and by about 0.3 e at most, in perchlorates, where our DFT code's match a calculation with all the electrons."}, "notes": ["A Bader charge is not an oxidation state: in a salt it's usually smaller, and in an alloy it also counts how the atoms share the space.", "Our own script averages the atoms' charges, and gives any maximum of the density on a bond between two like atoms of a non-metal or metalloid to those atoms.", "Electrons between the atoms, as in an electride, count as an atom's unless the density has a maximum there.", "The remaining notes are on the crystal's structure and ground state.", "r²SCAN puts the magnetic metals Cr, Fe and Co too low in energy beside many of their compounds, so one that has been made can seem unstable, most of all where that element is among its competing phases.", "r²SCAN can give a metal moments that are too large, or that the real one lacks, and can choose the wrong order."], "structure": {"cell": {"a": 4.851, "c": 7.863}, "sites": [["Nb", "1a", 0, 0, 0], ["Nb", "1a", 0, 0, 0.3849], ["Nb", "1b", "1/3", "2/3", 0.5056], ["Fe", "1c", "2/3", "1/3", 0.4416], ["Fe", "3d", 0.4971, 0.5029, 0.1897], ["Fe", "3d", 0.8349, 0.1651, 0.6955], ["Co", "1c", "2/3", "1/3", 0.9428], ["Al", "1b", "1/3", "2/3", 0.8817]], "relaxed_in": "r²SCAN", "starting_structure": "a calculated one, made by putting other elements into a structure from the Materials Project or the Crystallography Open Database and relaxing it with the learned potential PET-OMat"}, "values": {"mean_charges_e": {"Nb": 0.87, "Fe": -0.41, "Co": -0.71, "Al": 0.95}, "mean_basin_volumes_Å3": {"Nb": 14.9, "Fe": 13.0, "Co": 13.8, "Al": 10.8}}, "ground_state": {"method": "r²SCAN", "program": "our DFT code", "energy_above_hull_meV_per_atom": 64, "magnetic_order": "ferrimagnetic"}, "run_times": {"this_property": ["Our DFT code, r²SCAN single point with Bader charges (12 atoms, 800 k-points, spin-polarised): 77 s on 16 vCPUs (AMD EPYC)."]}}